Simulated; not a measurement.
{"material": "P6₃/m Nb₃Se₄(10-10) on Pm-3m TbZn(110)", "family": "joints between two conductors", "design": {"substrate": "TbZn", "film": "Nb3Se4", "fit": 1}, "method": "One abrupt interface between two stoichiometric slabs in vacuum, at 0 K, with the film strained to the substrate. Indices are on the axes of each space group's standard setting. Each crystal was relaxed beforehand in r²SCAN+rVV10 in VASP. The learned potential PET-MAD ranked its faces and endings, and with D3 chose the arrangement, and but for magnetic metals and some other magnets set the film's thinning and inner displacements and each slab's far face, which DFT holds as they are. r²SCAN+rVV10 in our DFT code (PAW, 480 eV, dipole correction) relaxed up to 6 Å on each side of the interface, and the same atoms of each slab alone, for up to three pairs of endings. The values are those of the pair with the highest work of separation less the cost of its two cuts, which is the potential's less what the bare slabs gain in DFT.", "check_against_measurements": {"summary": "The works were compared with published values for 30 pairs. The 6 pairs of solid elements, whose values rest on estimated surface energies, were 0.27 J/m² off (root mean square), but the 24 of a metal on a carbide, nitride or boride, mostly measured as liquid drops and then raised by 28% (the median by which the solid metals' calculated surface energies exceed their liquids' measured surface tensions), were 1.3 J/m² too high on average, and their differences hardly beat predicting none (1.15 against 1.26 J/m²). The work functions of 41 faces, nearly all of elements, were 0.31 eV off, and 0.11 eV too low on average. Works between other compounds, and the distance, are unchecked. About a fifth of the library was added after this comparison: most of its magnets, ordered alloys and semimetals, every crystal of over 24 atoms, and those with Pr, Nd or a noble gas.", "properties": {"work of separation": {"bar": "missed, with an error in a change of 1.18 J/m², against a bar of 0.45 and 1.44 for predicting no change", "least_change_taken_as_resolved": "1.45 J/m²"}, "contact potential": {"bar": "missed, with an error in a change of 0.41 eV, against a bar of 0.30 and 0.82 for predicting no change", "least_change_taken_as_resolved": "0.45 eV"}}}, "known_limit": "Where our DFT code holds a lanthanide's 4f shell in the core, it uses pslibrary's PAW files with an added f projector. That projector was set by agreement with VASP, so a repeat in VASP isn't wholly independent.", "warnings": ["The 4f electrons of Tb are held in the core, as for a trivalent atom, by pslibrary's PAW files with an added f projector that was set by agreement with VASP.", "Nothing tests how far the two crystals would react in time, or whether this interface could be grown. Other faces, endings or oxygen contents can give very different values."], "substrate": {"formula": "TbZn", "space_group": "Pm-3m", "lattice_lengths_A": [3.546, 3.546, 3.546], "face": "(110)", "cells_in_the_ending": 1, "outer_planes_before_relaxing": "TbZn, TbZn at 2.5 Å", "on_the_relaxed_bare_face": "each element's outermost atom lies at a depth of 0.0 Å for Tb and 0.0 Å for Zn", "bare_work_function_eV": 3.72}, "film": {"formula": "Nb3Se4", "space_group": "P6_3/m", "lattice_lengths_A": [10.063, 10.063, 3.47], "face": "(10-10)", "cells_in_the_ending": 1, "outer_planes_before_relaxing": "Se, Se₂ at 0.5 Å, Nb at 0.9 Å, Nb₂ at 1.9 Å", "on_the_relaxed_bare_face": "each element's outermost atom lies at a depth of 0.0 Å for Se and 1.0 Å for Nb", "note": "The lattice lengths are the unstrained crystal's, and the bare levels the strained film's.", "bare_work_function_eV": 5.0}, "fit": "1 cell of Nb₃Se₄(10-10) on 2 of TbZn(110), with [0001] along [001], in 35.6 Å² and 48 atoms; the film is strained by +2.2% and −0.3% in the plane and −0.6% along its normal", "values": {"work_of_separation_J_per_m2": 2.04, "shortest_distance_across_A": 2.84, "contact_potential_eV": 1.28}, "standard_errors": {"work_of_separation_J_per_m2": 0.01, "contact_potential_eV": 0.65, "shortest_distance_across_A": 0.13}, "definitions": {"work_of_separation_J_per_m2": "The energy to part the interface into two relaxed slabs, with the film still strained.", "shortest_distance_across_A": "The shortest distance between an atom of the substrate and one of the film.", "contact_potential_eV": "The film's work function less the substrate's, on the bare faces that join.", "standard_errors": "Rough allowances for tied endings, a field in a slab, charge in r²SCAN's bands or a semimetal's gap on the k-mesh. They aren't statistical, and leave out the method's own error."}, "search": ["the learned potential PET-MAD, with D3's dispersion, relaxed 32 placings of 2 pairs of endings, and has a work of separation of 2.07 J/m² for this one", "TbZn ends, before relaxing and in one cell of its face, in TbZn, TbZn at 2.5 Å", "Nb₃Se₄ ends, before relaxing and in one cell of its face, in Se, Se₂ at 0.5 Å, Nb at 0.9 Å, Nb₂ at 1.9 Å", "the potential has no spin, and was given Y in place of Tb"], "other_endings": ["in the same DFT with Nb₃Se₄ ending in Nb, Se at 0.4 Å, Se at 1.5 Å, Nb at 1.9 Å, which ranks 0.02 J/m² behind: contact potential −0.02 eV and work of separation 2.03 J/m², with a bare work function of 3.70 eV for Nb₃Se₄ and Nb–Zn nearest across (its joined cell's furthest atom, of Zn, moved 0.51 Å)", "another pair of endings ties with the first, in this ranking or in the potential's alone, so its values could have come first"], "bonding": "shortest distance across 2.84 Å (Se–Tb, the film's atom first); contacts within 1.17 times their covalent radii and 0.7 Å of both atoms' shortest: Se–Tb 16.9 per nm² at 2.84–3.00 Å, Nb–Zn 5.6 per nm² at 3.31 Å", "structure": {"cell_A": [[3.546, 0.0, 0.0], [0.0, 10.03, 0.0], [0.0, 0.0, 40.96]], "symbols": "Tb Zn Tb Zn Tb Zn Tb Zn Tb Zn Tb Zn Tb Zn Tb Zn Tb Zn Tb Zn Nb Se Se Nb Se Se Se Nb Nb Nb Nb Se Se Se Nb Se Se Nb Se Se Se Nb Nb Nb Nb Se Se Se", "substrate_atoms": 20, "positions_from_the_learned_potential_A": [[3.54, 10.02, 6.73], [1.77, 2.5, 6.79], [0.0, 2.5, 9.23], [1.78, 10.03, 9.17], [0.0, 0.0, 11.73], [1.77, 2.51, 11.73], [3.54, 2.51, 14.26], [1.78, 10.03, 14.32], [0.01, 9.93, 16.85], [1.78, 2.48, 16.63], [3.54, 5.01, 6.73], [1.77, 7.52, 6.79], [0.0, 7.52, 9.23], [1.78, 5.01, 9.17], [0.0, 5.02, 11.73], [1.77, 7.52, 11.73], [3.54, 7.51, 14.07], [1.78, 5.02, 14.4], [0.0, 5.05, 16.92], [1.78, 7.49, 16.28], [0.01, 10.02, 34.23], [0.01, 2.45, 34.07], [1.79, 8.62, 32.99], [1.79, 1.22, 32.56], [1.78, 3.55, 31.06], [0.01, 0.54, 30.58], [0.01, 6.67, 30.52], [1.78, 8.52, 30.18], [0.01, 4.18, 29.27], [1.79, 1.93, 29.03], [0.01, 7.61, 28.11], [1.78, 9.46, 27.77], [1.78, 5.56, 27.72], [0.01, 2.55, 27.24], [0.01, 4.9, 25.75], [0.01, 7.45, 25.32], [1.78, 3.66, 24.32], [1.78, 6.2, 23.89], [1.78, 8.58, 22.41], [0.01, 5.53, 21.95], [0.01, 1.62, 21.91], [1.78, 3.48, 21.57], [0.01, 9.19, 20.61], [1.78, 6.91, 20.45], [0.01, 2.5, 19.48], [1.78, 4.39, 19.12], [1.78, 0.54, 18.99], [0.01, 7.53, 18.61]], "relaxed_positions_A": [[3.54, 10.02, 6.73], [1.77, 2.5, 6.79], [0.0, 2.5, 9.23], [1.78, 10.03, 9.17], [0.0, 0.0, 11.73], [1.77, 2.51, 11.73], [3.55, 2.51, 14.25], [1.77, 10.04, 14.29], [0.0, 9.98, 16.83], [1.77, 2.5, 16.64], [3.54, 5.01, 6.73], [1.77, 7.52, 6.79], [0.0, 7.52, 9.23], [1.78, 5.01, 9.17], [0.0, 5.02, 11.73], [1.77, 7.52, 11.73], [3.55, 7.52, 14.05], [1.77, 5.0, 14.36], [0.0, 5.05, 16.89], [1.77, 7.51, 16.29], [0.01, 9.98, 34.19], [0.01, 2.41, 34.02], [1.78, 8.57, 32.94], [1.78, 1.18, 32.52], [1.78, 3.51, 31.02], [0.01, 0.5, 30.54], [0.01, 6.62, 30.48], [1.78, 8.48, 30.14], [0.01, 4.14, 29.23], [1.78, 1.89, 28.99], [0.01, 7.56, 28.07], [1.78, 9.42, 27.72], [1.78, 5.52, 27.67], [0.01, 2.51, 27.2], [0.01, 4.86, 25.71], [0.01, 7.4, 25.28], [1.78, 3.61, 24.27], [1.78, 6.16, 23.85], [1.78, 8.57, 22.38], [0.01, 5.52, 21.91], [0.01, 1.61, 21.85], [1.78, 3.46, 21.51], [0.01, 9.16, 20.59], [1.78, 6.92, 20.42], [0.0, 2.5, 19.43], [1.78, 4.39, 19.07], [1.78, 0.51, 18.97], [0.01, 7.53, 18.56]], "largest_force_eV_per_A": 0.018}, "run_times": ["structure search with the learned potential PET-MAD and D3 (48 atoms): 140 s on 16 vCPUs (AMD EPYC).", "r²SCAN+rVV10 relaxation of a slab in our DFT code, 5 runs (20 to 48 atoms): 46 to 157 s each on 16 vCPUs (Intel Xeon).", "r²SCAN+rVV10 single point of a slab in our DFT code, 5 runs (20 to 48 atoms): 32 to 287 s each on 16 vCPUs (Intel Xeon)."]}